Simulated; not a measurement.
{"formula": "BaCa2ZnO4", "space_group": "Cmcm", "property": "refractive index and optical absorption", "method": {"name": "r²SCAN by independent particles, moved to HSE06's gap, without excitons, local fields, phonons or spin–orbit coupling", "program": "dft", "known_error": "In our tests on 54 crystals with direct gaps over 1.2 eV, it missed the refractive index measured below the gap by 3% on average, while Abbe numbers were about a quarter too high, and absorption near the edge was often only half the measured."}, "notes": ["The remaining notes are on the crystal's structure and ground state.", "The gap in r²SCAN is typically 20 to 30% too narrow, by our tests."], "structure": {"cell": {"a": 3.454, "b": 11.726, "c": 11.747}, "sites": [["Ba", "4c", 0, 0.1065, 0.25], ["Ca", "8f", 0, 0.3695, 0.0438], ["Zn", "4c", 0, 0.8372, 0.25], ["O", "4a", 0, 0, 0], ["O", "4c", 0, 0.4251, 0.25], ["O", "8f", 0, 0.2607, 0.6177]], "relaxed_in": "r²SCAN", "starting_structure": "a calculated one from the Alexandria database"}, "values": {"refractive_index_at_long_wavelengths": 1.89, "electronic_permittivity": 3.57, "refractive_index_at_589_nm": 1.92, "refractive_index_at_589_nm_by_polarisation": {"along a": 1.93, "along b": 1.93, "along c": 1.91}, "birefringence_at_long_wavelengths": 0.027, "birefringence_at_589_nm": 0.029, "abbe_number": 37, "onset_of_direct_absorption_at_1_per_μm_eV": 4.83, "onset_above_band_gap_eV": 0.11, "onset_of_direct_absorption_at_10_per_μm_eV": 5.78, "direct_absorption_at_589_nm_per_μm": 0, "efficiency_of_an_ideal_solar_cell_0.5_μm_thick_by_direct_absorption_percent": 0.0}, "ground_state": {"method": "r²SCAN", "program": "dft", "energy_above_hull_meV_per_atom": 24, "magnetic_order": "none"}, "notes_on_the_results": {"notes": ["Every transition is moved up by 1.00 eV, which makes the least direct gap 4.82 eV, as in HSE06. The band gap in HSE06 is 4.72 eV, and without phonons nothing is absorbed between the two.", "The transition across r²SCAN's least direct gap, at Γ, is allowed: its Kane energy 2|p|²/m is 3.17 eV, as a mean over polarisations (4.8 along a, 0.00 along b and 4.7 along c). That is summed over the 2 transitions within about 0.03 eV of the lowest.", "The polarisations' onsets lie close together: their spread, from where one reaches 1 per μm to where all do, is 0.05 eV.", "Up to 12 eV, the mean ε₂, smoothed, has peaks of 5.0 at 7.6 eV and 4.1 at 10.8 eV.", "The onsets share the error of HSE06's gap. In our tests on crystals other than halides to which it gave 4 to 6 eV, HSE06 missed 14 measured band gaps by 0.4 eV on average, nearly always too narrow, and 28 edges of absorption by as much, either way."]}, "run_times": {"this_property": ["HSE06 single point with band energies (16 atoms, 24 k-points, bands at 5 k-points): 26 s on 16 vCPUs (AMD EPYC).", "r²SCAN single point with independent-particle optics, 2 runs (16 atoms, 80 k-points): 24 s (1 k-point for the optics, 59 empty bands) and 9.1 min (81 empty bands) on 4 vCPUs (AMD EPYC).", "Together these used 45 vCPU-minutes."]}}